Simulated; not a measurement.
{"formula": "NaLa2(CO3)3F", "space_group": "P-6m2", "property": "piezoelectric response", "method": {"name": "r²SCAN, from the Berry phases and stresses of strained cells, the Born charges and the vibrations at Γ, at 0 K", "program": "dft", "known_error": "In our tests of r²SCAN on three crystals like wurtzite, d₃₃ was 2 to 20% from the measured one, and a soft crystal's coefficients, or those whose electrons' and atoms' parts largely cancel, can be much further off."}, "notes": ["The coefficients are the independent ones of one domain, in Voigt's notation, with x along a and y in the plane of a and b. e is for a held strain, and d for a free crystal.", "The remaining notes are on the crystal's structure and ground state.", "The gap in r²SCAN is typically 20 to 30% too narrow, by our tests."], "values": {"largest_longitudinal_e_C_per_m2": 0.56, "largest_longitudinal_d_pC_per_N": 6.1, "largest_shear_d_pC_per_N": 12.2, "size_of_hydrostatic_d_pC_per_N": 0.0, "largest_longitudinal_g_mV_m_per_N": 58.1, "largest_thickness_coupling_k2_percent": 1.7, "largest_shear_thickness_coupling_k2_percent": 6.5, "largest_clamped_film_e31f_C_per_m2": 0.83, "largest_harvesting_figure_GPa": 6.8, "e_C_per_m2": {"e22": -0.56}, "d_pC_per_N": {"d22": -6.1}, "elastic_constants_GPa": {"C11": 177, "C12": 86.0, "C13": 50.6, "C33": 161, "C44": 24.6}}, "structure": {"cell": {"a": 5.099, "c": 8.657}, "sites": [["Na", "1a", 0, 0, 0], ["La", "2h", "1/3", "2/3", 0.2749], ["C", "1b", 0, 0, 0.5], ["C", "2i", "2/3", "1/3", 0.1938], ["O", "3k", 0.1456, 0.8544, 0.5], ["O", "6n", 0.8119, 0.1881, 0.1964], ["F", "1c", "1/3", "2/3", 0]], "relaxed_in": "r²SCAN", "starting_structure": "a calculated one from the Open Quantum Materials Database"}, "ground_state": {"method": "r²SCAN", "program": "dft", "energy_above_hull_meV_per_atom": 0, "magnetic_order": "none"}, "notes_on_the_results": {"notes": ["The longitudinal e is largest in size along the lattice's [1 −1 0], at −0.56 C/m². Of that, −0.40 comes from the electrons with the atoms held, and −0.16 from the atoms' shifts, to which the vibration at 135 cm⁻¹ (51% F and 47% Na, by kinetic energy) gives −0.33.", "A plate's most nearly longitudinal thickness vibration has a coupling k² of up to 1.7%, with the plate's normal along the lattice's [1 −1 0]. Along it, the static permittivity with the cell held is 11.1, and the stiffness against stretching is 177 GPa. A shear thickness vibration's k² is up to 6.5%, with the normal along a.", "In a film that its substrate holds in the plane, the transverse coefficient e₃₁,f, which is the charge on its faces for a stretch in the plane, is up to 0.83 C/m² in size, with the film's normal along the lattice's [1 −1 0]. The harvesting figure e₃₁,f²/ε is up to 6.8 GPa, with the normal along the lattice's [1 −1 0], where the film's relative permittivity is 11.2.", "In size, the largest longitudinal d is 6.1 pC/N, along the lattice's [1 −1 0]. The largest voltage coefficient g of a plate with electrodes on its faces, which is d over the free crystal's permittivity, both along its normal, is 58.1 mV m/N, along the lattice's [1 −1 0]. The largest shear coefficient of any cut is 12.2 pC/N in size, with the field along a, and the shear in a plane that contains the field. The crystal isn't polar, so an equal pressure on all sides gives no polarisation."]}, "run_times": {"this_property": ["r²SCAN DFPT Γ-point phonons, permittivity and Born charges with their ground state (16 atoms, 75 k-points): 3.8 min on 16 vCPUs (Intel Xeon).", "r²SCAN single point with Berry-phase polarisation, 5 runs (16 atoms, 75 k-points): 12 to 21 s each on 4 vCPUs (AMD EPYC), summing to 79 s.", "Together these used 65 vCPU-minutes."]}}